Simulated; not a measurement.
{"formula": "Sr6Ag5", "space_group": "Immm", "property": "relaxed structure and formation energy", "method": {"name": "r²SCAN", "program": "dft", "known_error": "On alloys and other crystals with few anions or none in our tests, it missed measured formation enthalpies by 0.05 eV per atom and volumes by 1.5% on average. Its competing phases and elements may have used any of our builds. Put on one zero, their energies agreed within 0.13 meV per atom in nine of ten, but about one magnetic run in fifty ended in another state."}, "notes": ["A learned potential took the relaxation's first steps, and DFT finished it. No distortion of lower symmetry was looked for, except any that an order of spins or orbitals brings, so the crystal may be unstable against one.", "The hull is built from a list of measured and predicted phases of these elements, in the same method. Most of those were relaxed by a learned potential and then loosely by DFT, which in a few left the potential's cell as it was.", "In our tests the cohesive energies of 22 transition metals missed by 0.4 eV per atom on average, and a compound carries its elements' errors in proportion.", "The states at the Fermi level are averaged over about 0.1 eV.", "A label such as Sr1 counts that element's sites, in the structure's order.", "The formation energy is relative to fcc Sr (ferromagnetic in r²SCAN, unlike the real metal; the moments lower that metal by about 8 meV per Sr atom) and fcc Ag.", "Our list of phases has no other structure of this formula, so none was compared."], "structure": {"cell": {"a": 5.515, "b": 7.813, "c": 16.527}, "sites": [["Sr", "4g", 0, 0.2472, 0], ["Sr", "8l", 0, 0.2515, 0.3324], ["Ag", "2b", 0, 0.5, 0.5], ["Ag", "4i", 0, 0, 0.1668], ["Ag", "4j", 0.5, 0, 0.3331]], "relaxed_in": "r²SCAN", "before_relaxation": {"source": "a calculated one from the Alexandria database", "space_group": "Immm", "cell": {"a": 5.563, "b": 7.883, "c": 16.68}, "sites": [["Sr", "4g", 0, 0.2474, 0], ["Sr", "8l", 0, 0.2513, 0.3327], ["Ag", "2b", 0, 0.5, 0.5], ["Ag", "4i", 0, 0, 0.1671], ["Ag", "4j", 0.5, 0, 0.3339]]}}, "values": {"formation_energy_eV_per_atom": -0.195, "energy_above_hull_meV_per_atom": 69, "cohesive_energy_eV_per_atom": 2.48, "band_gap_eV": 0.0, "states_at_fermi_level_per_eV_per_atom": 0.85, "unenhanced_sommerfeld_coefficient_mJ_per_K2_per_mol_of_atoms": 2.01, "density_g_per_cm3": 4.97, "volume_Å3_per_atom": 32.37, "magnetic_order": "none", "dimensions_of_bonding": 3, "is_polar": false, "nearest_neighbours_Å": {"Sr–Ag": 3.35}, "neighbours": {"Sr1": "6 Ag (4 at 3.37 and 2 at 3.39 Å) and 6 Sr (1 at 3.86, 4 at 3.91 and 1 at 3.95 Å)", "Sr2": "7 Ag at 3.35 to 3.39 Å and 6 Sr (3 at 3.88, 2 at 3.91 and 1 at 3.93 Å)", "Ag1": "8 Sr (4 at 3.37 and 4 at 3.38 Å) [cube]", "Ag2": "8 Sr at 3.37 Å [cube]", "Ag3": "8 Sr (2 at 3.35 and 6 at 3.39 Å)"}, "shortest_distances_of_other_pairs_Å": {"Ag–Ag": 3.89}, "lowest_mixture_of_other_formulas": [{"formula": "SrAg", "space_group": "Pnma", "share_of_atoms": 0.545, "formation_energy_eV_per_atom": -0.289, "structure_is_from": "the Materials Project"}, {"formula": "Sr3Ag2", "space_group": "R-3", "share_of_atoms": 0.455, "formation_energy_eV_per_atom": -0.236, "structure_is_from": "the Materials Project"}], "energy_above_that_mixture_meV_per_atom": 69}, "notes_on_the_results": {"notes": ["No lower state came from starting with parallel or opposed spins."]}, "run_times": {"relaxation_and_ground_state": ["The learned potential PET-MAD, first guess at the structure, which DFT may not use (11 atoms): 18 s on 4 vCPUs (AMD EPYC).", "r²SCAN single point, 11 runs (11 atoms): from 16 s (120 k-points, light settings) to 72 s (120 k-points, spin-polarised, light settings) on 4 vCPUs (Intel Xeon), summing to 8.0 min.", "r²SCAN relaxation (11 atoms, 120 k-points, 4 steps): 20 s on 16 vCPUs (Intel Xeon).", "r²SCAN single point with band energies (11 atoms, 135 k-points, bands at 110 k-points): 28 s on 16 vCPUs (Intel Xeon).", "Together these used 46 vCPU-minutes."]}}